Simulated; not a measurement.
{"formula": "Sr2ScZrO6", "space_group": "C2/m", "property": "magnetic ground state among collinear orders", "method": {"name": "r²SCAN", "program": "dft", "known_error": "On oxides and halides that come out as metals without a U in our tests, it told rightly whether a magnet has a net moment or is an antiferromagnet in 25 of 44, and gave moments to 32 of 38 that have no magnetic order. Its competing phases and elements may have used any of our builds. Put on one zero, their energies agreed within 0.13 meV per atom in nine of ten, but about one magnetic run in fifty ended in another state."}, "notes": ["The moments are spins alone, and a site's is that within a sphere whose radius is about 0.4 of its atom's shortest bond.", "A label such as O1 counts that element's sites, in the structure's order.", "r²SCAN can give a metal moments that are too large, or that the real one lacks, and can choose the wrong order."], "caution": "Some of these results are doubtful; see the notes after them.", "structure": {"cell": {"a": 10.032, "b": 5.801, "c": 5.831, "beta": 125.38}, "sites": [["Sr", "4i", 0.2504, 0, 0.7594], ["Sc", "2a", 0, 0, 0], ["Zr", "2d", 0, 0.5, 0.5], ["O", "4i", 0.2504, 0, 0.327], ["O", "8j", 0.0416, 0.2502, 0.7912]], "relaxed_in": "r²SCAN", "starting_structure": "a calculated one from the Alexandria database"}, "values": {"magnetic_order": "ferromagnetic", "kind_of_order_is_decided_in_this_method": true, "net_moment_μB_per_formula_unit": 1.0, "magnetisation_T": 0.084, "site_moments_μB": {"O1": 0.18, "O2": 0.17}, "spin_polarisation_at_fermi_level_percent": -100, "whole_band_gap_of_the_insulating_spin_eV": 4.91, "list_of_orders": [{"order": "parallel spins", "energy_meV_per_magnetic_atom": 0}, {"order": "no moments", "energy_meV_per_magnetic_atom": 9.6}]}, "ground_state": {"method": "r²SCAN", "program": "dft", "energy_above_hull_meV_per_atom": 87}, "notes_on_the_results": {"notes": ["By their coarse meshes of k-points, the list's energies can be several meV off.", "The polarisation is averaged over about 0.1 eV, and is negative since it favours the minority spin.", "This is the lowest state found from 18 collinear starts. The list's distances and energies, per O, are from rougher runs with fewer k-points, on the structure relaxed from parallel spins. With the two compared states relaxed and with the full k-points, the best other state lies 9.1 meV per O higher.", "It is a half-metal, with its gap in the majority spin. The crystal's carriers and moments are those of holes in its anions' p bands. A functional without exact exchange spreads such holes too far, and so can a hybrid on the same symmetric structure. A real crystal would probably trap them, on single anions or in bonds between two, and not be a magnetic metal."]}}